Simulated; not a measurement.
{"title": "SiHSiH₃(g) + H* → SiH₂(SiH₃)*, at a surface Ge atom on H-covered Ge(111)", "sort": "insertion in a surface bond", "process": "epitaxy on Ge from the vapour, or its doping, pretreatment or contamination", "equation": "SiHSiH₃(g) + H* → SiH₂(SiH₃)*", "surface": "H-covered Ge(111): unreconstructed. Each dangling bond bears H. The site is a surface Ge atom. In the equation, * marks a group on the surface.", "molecules": ["silylsilylene"], "series": [{"series": "insertion in a surface bond, as the reaction changes (crystal: Ge; face: (111); cover of the other sites: H; at a surface Ge atom)", "what_changes": "the reaction", "here": "SiHSiH₃(g) + H* → SiH₂(SiH₃)*"}, {"series": "insertion in a surface bond, as the crystal changes (reaction: SiHSiH₃(g) + H* → SiH₂(SiH₃)*; face: (111); cover of the other sites: H)", "what_changes": "the crystal", "here": "Ge, at a surface Ge atom"}, {"series": "insertion in a surface bond, as the face changes (reaction: SiHSiH₃(g) + H* → SiH₂(SiH₃)*; crystal: Ge; cover of the other sites: H; at a surface Ge atom)", "what_changes": "the face", "here": "(111)"}], "method": {"slab": "The slab has 8 atomic layers, and was built at the bulk's r²SCAN+rVV10 lattice constants. Its lowest two layers are held, as is the underside's ending of H. The top's reconstruction and cover were chosen, and weren't tested against others. For this record DFT relaxed all but the 27 held atoms of the slab's 90 (Ge₇₂H₁₈), in a periodic cell of 12.00 by 12.00 Å at 120° (1.25 nm²) that is 32.5 Å high.", "dft": "Plane-wave PAW DFT in our DFT code, with a cutoff of 510 eV (around which the plane waves fade out), a 2×2 mesh of k-points shifted from Γ by 0.5 and 0.5 of a step, Gaussian smearing of 0.02 eV and a dipole correction. Each gas is one molecule in a box, at the same cutoff. Structures were converged on r²SCAN+rVV10's own forces, to 0.03 eV/Å unless a doubt says otherwise, by our optimiser, in which a learned potential only chooses the next point. Each energy is then a single point with a search for lower electronic states, magnetic ones included. The values in HSE06-D3(BJ), rev-vdW-DF2, RPBE and ωB97M-V are such single points on r²SCAN+rVV10's structures, and not those methods' own minima or saddles. RPBE has no dispersion term, so can put a state that dispersion binds, as it does a large adsorbed molecule, far too high.", "search": "Paths were searched with the potential PET-MAD (PET-MAD-S 1.6, learned from r²SCAN without spin), with D3(BJ) added. From 1 choice of reacting atoms it relaxed 80 poses with the bonds half made, tried to climb from 16 of them to saddles, and drove the bonds from 10 other starts, and found 6 paths, repeats included. One of the lowest paths was then tried in DFT. A lower path, or another reaction altogether, may exist. Any barrier between the gas and the path's start wasn't searched for in DFT.", "clusters": "A value “on a cluster” is the slab's in ωB97M-V, plus the named method's less ωB97M-V's on H14Ge4Si2, which is cut from each structure around the reacting atoms, with H on its 9 cut bonds. A gas is its own cluster. Those runs are our DFT code's, all-electron and scalar-relativistic, with the functionals in x2c-TZVPPall with added diffuse functions, and with no counterpoise correction. CCSD(T) is on restricted Hartree–Fock orbitals, with a frozen core and frozen natural orbitals, in x2c-TZVPPall, and MP2 adds the step to x2c-QZVPPall with diffuse functions, without extrapolating. Whatever the cluster leaves out, such as most of a molecule's binding by dispersion, stays the hybrid's. As a test of the cut, the change from r²SCAN+rVV10 to ωB97M-V in the reaction energy differs by 0.08 eV between cluster and slab, or 3% of that value.", "zero_point_terms": "They are harmonic, from the vibrations of 11 atoms at and around the reacting bonds, with all the others held. Each is for r²SCAN+rVV10's own states, and needn't suit a method whose value is between others."}, "known_errors": ["This sort of step hasn't been checked against measurements. Where 17 of our saddles' energies from the gas were set against experiments, mostly for small molecules on silicon and metals, r²SCAN+rVV10 was off by 0.38 eV on average (70% of their mean size), and too low in 16. On the same structures the error was 0.30 eV (55%) in rev-vdW-DF2, 0.28 eV (51%) in RPBE.", "In 94 random steps of this kind, a second search with two to four times the tries found a path more than 0.1 eV lower, or one with no barrier, in 6, where barriers averaged 1.0 eV. Six slower ones hadn't ended, and neither search can find a mechanism that wasn't among its routes.", "On our structures, mostly of non-metals, VASP's single points repeated 133 of r²SCAN+rVV10's barriers to 0.008 eV on average (1% of their mean size), and 159 reaction energies to 0.012 eV (1%). A finer k-mesh moved such values by under 0.01 eV on average (under 1%), and by 0.17 eV at most.", "Energies are electronic ones, extrapolated to no smearing, with no zero-point, thermal or entropy terms and no spin–orbit coupling. They hold for this slab and coverage, and the slab's size wasn't varied for this case."], "doubts": ["Some of these results are doubtful; see the notes after them."], "reacting_bonds": {"site_and_mechanism": "the Si atom enters the Ge–H bond", "bonds_to_form": ["Si91–Ge5", "Si91–H89"], "bonds_to_break": ["Ge5–H89"]}, "outcome": "No barrier was found along this path. DFT followed it downhill to the reacted state. It starts 0.13 eV below the reactants apart, with the gas's nearest atom 3.1 Å from one of the surface's.", "values": [{"quantity": "barrier from the path's start to its end", "definition": "No saddle was found, in r²SCAN+rVV10. The other methods didn't test that.", "eV": {"r²SCAN+rVV10": 0.0}}, {"quantity": "reaction energy", "definition": "The energy of the path's end less that of the reactants apart. It's negative where the step releases energy. The product is the minimum in which this path ends, and may not be the lowest.", "eV": {"r²SCAN+rVV10": -3.14, "CCSD(T) on a cluster": -3.02, "HSE06-D3(BJ)": -3.29, "rev-vdW-DF2": -2.92, "RPBE": -2.43, "ωB97M-V": -2.94}, "agreement": "The slab's 4 methods with dispersion agree on the sign, and span 0.37 eV, or 12% of r²SCAN+rVV10's value. RPBE, without dispersion, has the same sign as r²SCAN+rVV10.", "zero_point_term_to_add_eV": {"r²SCAN+rVV10": 0.13}}], "states": {"about": "All of these are r²SCAN+rVV10's, unless a key names another method. An atom's number is its place in the cell, and a bonded neighbour is any atom within about 1.3 times the sum of the covalent radii, which at a saddle can be a mere contact. Energies count from the surface before the step, with any arriving gas far away. Stiff vibrations are the harmonic ones above 1300 cm⁻¹, of the atoms around the reacting bonds alone. Bader's charges are left out where their basins were doubtful, and on a slab with covalent bonds between like atoms, where their signs can mislead. Löwdin's are on another scale, and are too positive by the electrons that their orbitals miss, as their mean shows. A slab's gap and edges are those of the whole thin slab at its k-points, surface states and underside included, so they aren't the material's own. Those points omit Γ, so they can overstate even the slab's gap, and serve only to compare states. Where a molecule has no bound empty level, its LUMO is a state of its box. The dipole is the whole cell's, and is positive where its positive end is on top.", "in_order": [{"state": "the surface before the step", "is": "a minimum", "lengths_Å": {"Ge5–H89": 1.54}, "stiff_vibrations_per_cm": [2036], "bonded_neighbours_Å": {"Ge5": "H89 1.54, Ge18 2.44, Ge14 2.44, Ge17 2.44", "H89": "Ge5 1.54"}, "loewdin_charges_e": {"Ge5": 0.1, "H89": -0.02, "mean of all atoms": 0.03}, "gap_eV": {"r²SCAN+rVV10": 1.32, "HSE06-D3(BJ)": 1.65}, "band_edges_from_the_vacuum_eV": {"r²SCAN+rVV10": {"highest_filled": -4.62, "lowest_empty": -3.3}, "HSE06-D3(BJ)": {"highest_filled": -4.78, "lowest_empty": -3.13}}, "dipole_e_Å": 0.01}, {"state": "the arriving gas", "is": "a molecule of Si₂H₄", "stiff_vibrations_per_cm": [2036, 2134, 2197, 2212], "bonded_neighbours_Å": {"Si91": "H96 1.52, Si92 2.36"}, "loewdin_charges_e": {"Si91": 0.19, "mean of all atoms": 0.05}, "homo_lumo_gap_eV": {"r²SCAN+rVV10": 2.18, "HSE06-D3(BJ)": 2.6}}, {"state": "the path's start", "is": "no minimum, but the point from which DFT's free relaxation began, as the potential's search placed it", "energy_eV": -0.13, "lengths_Å": {"Si91–Ge5": 4.59, "Si91–H89": 3.13, "Ge5–H89": 1.55}}, {"state": "the path's end", "is": "a minimum", "energy_eV": -3.14, "lengths_Å": {"Si91–Ge5": 2.39, "Si91–H89": 1.49, "Ge5–H89": 3.16}, "stiff_vibrations_per_cm": [2179, 2189, 2202, 2217, 2224], "bonded_neighbours_Å": {"Ge5": "Si91 2.39, Ge18 2.44, Ge17 2.45, Ge14 2.45", "H89": "Si91 1.49", "Si91": "H89 1.49, H96 1.49, Si92 2.34, Ge5 2.39"}, "loewdin_charges_e": {"Ge5": -0.01, "H89": -0.06, "Si91": 0.26, "mean of all atoms": 0.03}, "gap_eV": {"r²SCAN+rVV10": 1.31, "HSE06-D3(BJ)": 1.65}, "dipole_e_Å": 0.03}]}, "structures": {"about": "Positions in Å of the reacting groups and the atoms that hold them, with the vacuum along +z. The slab is periodic in its plane, so two bonded atoms may be printed a cell apart. The minima and saddles are r²SCAN+rVV10's.", "the path's start": "Ge5 2.02 5.77 18.12; Ge14 2.02 3.46 17.34; Ge17 0.01 6.92 17.33; Ge18 4.02 6.92 17.33; H89 2.03 5.77 19.68; Si91 3.10 5.03 22.52; Si92 3.70 6.57 24.21; H93 5.02 7.24 24.09; H94 2.70 7.58 24.66; H95 3.81 5.55 25.30; H96 1.74 4.96 23.21", "the path's end": "Ge5 2.01 5.77 18.15; Ge14 2.01 3.47 17.31; Ge17 0.01 6.92 17.32; Ge18 4.01 6.93 17.33; H89 0.46 5.40 20.87; Si91 1.89 5.60 20.53; Si92 2.74 7.40 21.76; H93 4.21 7.51 21.56; H94 2.10 8.68 21.35; H95 2.47 7.17 23.20; H96 2.63 4.37 20.93"}, "notes_on_the_results": {"doubts": ["The single point of the arriving gas has a force of 0.20 eV/Å, where the run that made its structure had 0.01."]}, "run_times": ["relaxations with the learned potential PET-MAD and D3(BJ) (90 atoms): 14 s on 8 vCPUs (Intel Xeon).", "search for the step's paths with the learned potential PET-MAD and D3(BJ) (96 atoms): 1,375 s on 16 vCPUs (AMD EPYC).", "r²SCAN+rVV10 relaxation in our DFT code, with the learned potential PET-MAD choosing the steps (90 atoms): 102 s on 16 vCPUs (AMD EPYC).", "r²SCAN+rVV10 single point in our DFT code, with a search for lower electronic states, 3 runs (90 to 96 atoms): 210 to 761 s each on 16 vCPUs (AMD EPYC).", "r²SCAN+rVV10 relaxation of a molecule in our DFT code, with the learned potential PET-MAD choosing the steps (6 atoms): 49 s on 8 vCPUs (AMD EPYC).", "r²SCAN+rVV10 single point of a molecule in our DFT code, with a search for lower electronic states (6 atoms): 43 s on 8 vCPUs (AMD EPYC).", "r²SCAN+rVV10 search for saddles and their ends in our DFT code, with the learned potential PET-MAD choosing the steps (96 atoms): 850 s on 16 vCPUs (Intel Xeon 6975P-C).", "rev-vdW-DF2 single point of a molecule in our DFT code, with a search for lower electronic states (6 atoms): 20 s on 8 vCPUs (AMD EPYC).", "RPBE single point of a molecule in our DFT code, with a search for lower electronic states (6 atoms): 13 s on 8 vCPUs (AMD EPYC).", "HSE06-D3(BJ) single point of a molecule in our DFT code, with a search for lower electronic states (6 atoms): 22 s on 8 vCPUs (AMD EPYC).", "ωB97M-V single point of a molecule in our DFT code, with a search for lower electronic states (6 atoms): 44 s on 8 vCPUs (AMD EPYC).", "rev-vdW-DF2 single point in our DFT code, with a search for lower electronic states, 2 runs (90 to 96 atoms): 108 to 186 s each on 16 vCPUs (AMD EPYC, Intel Xeon 6975P-C).", "RPBE single point in our DFT code, with a search for lower electronic states, 2 runs (90 to 96 atoms): 139 to 190 s each on 16 vCPUs (Intel Xeon).", "HSE06-D3(BJ) single point in our DFT code, with a search for lower electronic states, 2 runs (90 to 96 atoms): 1,370 to 3,352 s each on 16 vCPUs (Intel Xeon).", "a run of our DFT code that needed more memory, 2 runs (90 to 96 atoms): 1,189 to 2,350 s each on 16 vCPUs (AMD EPYC 9755, AMD EPYC 9R45).", "ωB97M-V single point in our DFT code, with a search for lower electronic states, 2 runs (90 to 96 atoms): 3,930 to 4,627 s each on 32 vCPUs (AMD EPYC 9755, Intel Xeon).", "r²SCAN+rVV10 force constants by finite differences in our DFT code, 2 runs (90 to 96 atoms): 658 to 1,030 s each on 16 vCPUs (AMD EPYC).", "r²SCAN+rVV10 force constants by finite differences in our DFT code (6 atoms): 69 s on 8 vCPUs (AMD EPYC).", "single points of a molecule or a capped cluster in HSE06-D3(BJ), ωB97M-V, r²SCAN+rVV10, in a triple-zeta basis, in our DFT code, 3 runs (6 to 20 atoms): 4 to 45 s each on 8 vCPUs (AMD EPYC, Intel Xeon).", "CCSD(T) of a molecule or a capped cluster in a triple-zeta basis, with MP2 in a quadruple-zeta one, in our DFT code, 2 runs (14 to 20 atoms): 63 to 148 s each on 16 vCPUs (AMD EPYC, Intel Xeon).", "CCSD(T) of a molecule or a capped cluster in a triple-zeta basis, with MP2 in a quadruple-zeta one, in our DFT code (6 atoms): 6 s on 8 vCPUs (AMD EPYC)."]}